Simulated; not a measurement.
{"step": "SiCl2OCH(CH2N(CH3)2)(CH3)* → dmap* + SiCl2*", "abbreviations": {"dmap": "1-dimethylamino-2-propoxide, C5H12NO"}, "face": "NiSi₂(111)", "about": "Part of a network of reactions for the thermal atomic layer deposition of NiSi2 on itself. The slab was cut from the crystal at rev-vdW-DF2's lattice (a = 5.437 Å), and is 10.9 Å thick, with its lowest 50% of atoms held and Si outermost. In rev-vdW-DF2 it had the lowest surface energy of 18 endings of 9 low-index faces that aren't polar, each in its smallest cell, at chemical potentials midway between those of the film's equilibria with its two neighbouring solids. In rev-vdW-DF2's tests of this slab with Cl, CO and an adatom, a finer k-mesh than the energies' moved an energy of adsorption by up to 0.02 eV (2.5%), a wider cell (where the site was the same) by 0.009 eV (1.1%), and more held layers by 0.01 eV (1.2%), where the percentages are of those energies' mean size.", "method": "Plane-wave PAW DFT in our DFT code. rev-vdW-DF2 made the structures and vibrations, from starts that learned potentials proposed, and r²SCAN+rVV10, optB88-vdW and RPBE are single points on those structures. optB88-vdW is close kin to rev-vdW-DF2, so their agreement shows little, and RPBE has no dispersion, so it binds large fragments too weakly. A star marks what is adsorbed. Each fragment is alone in its cell on a clean face, where a film that grows is crowded and rough. Energies are electronic, with no zero-point energy unless they say so. The slab is Ni48Si96, with its lowest 72 atoms held, in a cell of 1.54 nm² by 27.5 Å, with a dipole correction. Its k-mesh is 2×2 shifted for structures and 2×2 shifted for energies, which are extrapolated from a Gaussian smearing of 0.2 eV. Each energy had a search for lower electronic states. rev-vdW-DF2's also tested for a magnet, and the other methods have spin only where it found one. Wavenumbers are with the slab held still, so by the reduced mass the stretch of a bond to one of its atoms is too low, by up to about half where that atom is much the lighter. Reactants and products are each at their lowest found, and apart, from runs that aren't among those timed here. Atoms count as bonded within 1.22 times the sum of their covalent radii plus 0.1 Å, and hollows of different stacking aren't told apart.", "search": "The learned potential PET-MAD began 18 scans and 40 guesses with the bonds half made, and refined the lowest, which it also tried at 24 other places. Another learned potential climbed from 32 copies of the lowest tops. DFT tried 3 of the lowest paths, and a lower one may exist. Moves between sites and conformers are taken to be faster than the step. One calculator jumped between all these structures, which is the likely cause of any warning on its trajectory's energy.", "known_errors": ["Against 15 barriers of small molecules on Ru, Rh, Ir and NiAl, derived from measurements (three are those of functionals that match molecular beams, one of them RPBE), the mean absolute error was 0.41 eV (46% of the mean size) in rev-vdW-DF2, 0.50 (55%) in r²SCAN+rVV10, 0.35 (39%) in optB88-vdW and 0.16 (18%) in RPBE. On average rev-vdW-DF2 put the 7 from the gas 0.56 eV (77%) too low, the 5 splittings on the surface 0.29 eV (31%) too low and the 3 recombinations 0.28 eV (22%) too high. In rev-vdW-DF2, 29 differences between them of over 0.2 eV (0.87 on average) were 58% off, and 86% had the right sign. So rev-vdW-DF2 missed our pass mark (0.2 eV and 25%, with differences under 50% off and 85% right in sign). RPBE met it. Trends between faces are barely tested. No measured case had a halogen, a precursor or a large ligand, or was on Mo or a silicide.", "A random 162 steps were searched again on PET-MAD alone, about three times as hard and from another seed. In rev-vdW-DF2 its top was over 0.1 eV lower (about 14% of a typical barrier) in 24, and that much higher in 11. Only 10 of the lower ones were converged saddles that lead to the products, and those were at most 0.5 eV lower.", "As a test of the program alone, VASP made r²SCAN+rVV10 single points on the same structures for 1099 steps of smaller fragments without spin. Its barriers differed from our DFT code's by a mean 0.004 eV (0.6% of their mean size), and by at most 0.03."], "outcome": "The top is a saddle that was converged on DFT's forces, with a negative curvature along its mode. DFT relaxations from its two sides gave the structures before and after it. Those could stop at 0.05 eV/Å, so either may be a shelf and no true minimum.", "top_above_the_reactants_eV": {"rev-vdW-DF2": 0.6, "r²SCAN+rVV10": 0.65, "optB88-vdW": 0.67, "RPBE": 0.73, "range": "0.13 eV, 20% of their mean size (0.07 eV without RPBE)"}, "reaction_energy_eV": {"rev-vdW-DF2": 0.25, "r²SCAN+rVV10": 0.33, "optB88-vdW": 0.29, "RPBE": 0.04, "range": "0.29 eV, 127% of their mean size (0.08 eV without RPBE)", "signs": "agree"}, "rates": {"about": "By transition-state theory, at kT/h over the highest in free energy of the top and the two sides, with no tunnelling, diffusion or count of equivalent paths. Where two fragments meet, a constant is per site, and is to be multiplied by both coverages. The adsorbate's atoms vibrate harmonically on a rigid slab, with imaginary modes and those under 50 cm⁻¹ raised to that, which understates the entropy of what is loosely bound.", "°C": [200, 300, 400], "forward": {"rev-vdW-DF2_zero_point_change_to_the_top_eV": -0.03, "rev-vdW-DF2_prefactor_over_the_top_at_300_°C_per_s": "2.1e+12", "log10_rate_constant_per_s": {"rev-vdW-DF2": [6.2, 7.3, 8.1], "r²SCAN+rVV10": [5.7, 6.9, 7.7], "optB88-vdW": [5.5, 6.7, 7.6], "RPBE": [4.9, 6.2, 7.2], "range": [1.3, 1.1, 0.9], "range_without_RPBE": [0.7, 0.6, 0.5]}}, "backward": {"rev-vdW-DF2_zero_point_change_to_the_top_eV": 0.0, "rev-vdW-DF2_prefactor_over_the_top_at_300_°C_per_s": "9.6e+11", "log10_rate_constant_per_s": {"rev-vdW-DF2": [8.3, 8.9, 9.4], "r²SCAN+rVV10": [8.5, 9.1, 9.6], "optB88-vdW": [7.9, 8.6, 9.1], "RPBE": [4.7, 6.0, 6.9], "range": [3.8, 3.1, 2.7], "range_without_RPBE": [0.6, 0.5, 0.5]}}}, "in_rev-vdW-DF2": {"apart": {"SiCl2OCH(CH2N(CH3)2)(CH3)*": "N to 1 Si; Si to 1 Si", "dmap*": "O to 1 Si; N to 1 Si", "SiCl2*": "Si to 2 Si"}, "along_the_path": {"before": {"eV_against_the_top_on_the_structures_mesh": -0.03, "parting_O19–Si20_Å": 1.89, "bonded": "N to 1 Si; O to 1 Si; Si to 1 Ni and 2 Si"}, "top": {"eV_against_the_top_on_the_structures_mesh": 0.0, "parting_O19–Si20_Å": 2.23, "bonded": "N to 1 Si; O to 1 Si; Si to 1 Ni and 2 Si"}, "after": {"eV_against_the_top_on_the_structures_mesh": -0.08, "parting_O19–Si20_Å": 3.13, "bonded": "N to 1 Si; O to 1 Si; Si to 1 Ni and 1 Si"}}, "at_the_top": {"bonds_to_the_slab_Å": {"N10–Si(s)": [2.12], "O19–Si(s)": [1.74], "Si20–Ni(s)": [2.34], "Si20–Si(s)": [2.34, 2.9]}, "own_bonds_Å": {"C1–C5": 1.52, "C5–C7": 1.54, "C7–N10": 1.5, "N10–C11": 1.49, "N10–C15": 1.49, "C5–O19": 1.45, "O19–Si20": 2.23, "Si20–Cl21": 2.09, "Si20–Cl22": 2.11}, "bader_charge_e": -0.67, "bader_charges_e": {"C1": 0.03, "C5": 0.45, "C7": 0.27, "N10": -1.08, "C11": 0.27, "C15": 0.27, "O19": -1.34, "Si20": 1.6, "Cl21": -0.74, "Cl22": -0.73}, "work_function_eV": {"clean": 4.74, "with_it": 3.94}, "d_band_centre_of_the_bonded_atoms_when_clean_eV": -2.66, "largest_move_of_a_slab_atom_Å": 0.17, "wavenumbers_cm-1": "38i 55 77 84 87 103 115 123 130 152 169 188 215 223 257 264 269 292 315 343 411 438 457 465 491 500 611 801 846 897 903 968 994 1031 1073 1084 1109 1142 1164 1209 1267 1289 1325 1360 1370 1385 1407 1417 1427 1430 1435 1443 1444 1455 2919 2924 2929 2932 2947 2985 3001 3010 3016 3036 3037 3039", "structure_Å": "C1 0.00 0.00 3.95; H2 -0.94 -0.26 4.45; H3 0.59 0.64 4.62; H4 0.56 -0.93 3.76; C5 -0.26 0.72 2.64; H6 0.70 0.97 2.15; C7 -1.11 2.00 2.83; H8 -2.11 1.84 2.41; H9 -1.22 2.21 3.90; N10 -0.57 3.25 2.20; C11 -1.46 4.37 2.63; H12 -2.49 4.14 2.34; H13 -1.14 5.30 2.14; H14 -1.40 4.48 3.72; C15 0.80 3.54 2.68; H16 0.82 3.49 3.79; H17 1.09 4.55 2.36; H18 1.52 2.83 2.26; O19 -0.95 -0.16 1.72; Si20 -2.86 -1.31 1.60; Cl21 -3.95 -0.25 3.04; Cl22 -1.86 -2.76 2.76; Si(s) -0.58 3.24 0.09; Si(s) -0.55 -0.48 0.06; Ni(s) -2.77 -0.60 -0.63; Si(s) -4.04 -2.63 0.06"}}, "notes": ["Whatever has over nine atoms other than H is in a wider cell than the rest. Each energy is taken against its own cell's clean slab."], "run_times": ["a search for a fragment's poses with the learned potential PET-MAD (166 atoms): 2,170 s on 16 vCPUs (Intel Xeon).", "a search for a step's saddles with the learned potential PET-MAD (166 atoms): 2,900 s on 16 vCPUs (AMD EPYC).", "rev-vdW-DF2 search for a saddle and its ends in our DFT code, with the learned potential PET-MAD choosing the steps (166 atoms): 1,614 s on 16 vCPUs (Intel Xeon).", "rev-vdW-DF2 relaxation of a slab in our DFT code (144 atoms): 56 s on 16 vCPUs (AMD EPYC).", "rev-vdW-DF2 single point on a slab in our DFT code, with a search for lower electronic states, 3 runs (144 to 166 atoms): 54 to 827 s each on 16 vCPUs (AMD EPYC, Intel Xeon).", "r²SCAN+rVV10 single point on a slab in our DFT code, with a search for lower electronic states, 2 runs (144 to 166 atoms): 227 to 441 s each on 16 vCPUs (AMD EPYC, Intel Xeon).", "optB88-vdW single point on a slab in our DFT code, with a search for lower electronic states, 2 runs (144 to 166 atoms): 44 to 97 s each on 16 vCPUs (AMD EPYC, Intel Xeon).", "RPBE single point on a slab in our DFT code, with a search for lower electronic states, 2 runs (144 to 166 atoms): 52 to 166 s each on 16 vCPUs (AMD EPYC, Intel Xeon).", "searches for saddles and their ends with a learned potential, and not DFT (166 atoms): 20 s on one shared H100.", "rev-vdW-DF2 force constants of an adsorbate by finite differences in our DFT code, 4 runs (166 atoms): 832 to 1,024 s each on 16 vCPUs (AMD EPYC)."]}